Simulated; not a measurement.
{"formula": "Fr2PdCl6", "space_group": "Fm-3m", "property": "relaxed structure and formation energy", "method": {"name": "r²SCAN+rVV10", "program": "dft", "known_error": "On compounds with a large volume per atom in our tests, it missed measured formation enthalpies by 0.06 eV per atom and volumes by 1.7% on average."}, "notes": ["A learned potential took the relaxation's first steps, and DFT finished it. No distortion of lower symmetry was looked for, except any that an order of spins or orbitals brings, so the crystal may be unstable against one.", "The values with spin–orbit coupling rest on a further run, with no atom moved. All the others leave it out.", "The hull is built from a list of measured and predicted phases of these elements, in the same method. Most of those were relaxed by a learned potential and then loosely by DFT, which in a few left the potential's cell as it was.", "Our list of phases has no other structure of this formula, so none was compared.", "Nearly all the compounds of Fr from which the hull is built are copies of like elements' compounds, so a missing competing phase is likelier than usual.", "Francium has no stable isotope, so this crystal is radioactive.", "In our tests on compounds of Rh, Ir, Pd, Pt or Au with oxygen or a halogen, the gap in r²SCAN+rVV10 was typically 30 to 50% narrower than HSE06's, which may itself be too wide."], "values": {"formation_energy_eV_per_atom": -1.496, "energy_above_hull_meV_per_atom": 0, "band_gap_eV": 1.6, "gap_is_direct": false, "least_direct_gap_eV": 1.62, "density_g_per_cm3": 4.65, "volume_Å3_per_atom": 30.33, "magnetic_order": "none", "formation_energy_with_spin_orbit_eV_per_atom": -1.496, "band_gap_with_spin_orbit_eV": 1.57, "least_direct_gap_with_spin_orbit_eV": 1.62, "dimensions_of_bonding": 3, "is_polar": false, "nearest_neighbours_Å": {"Pd–Cl": 2.34, "Fr–Cl": 3.65}, "neighbours": {"Fr": "12 Cl at 3.65 Å [FrCl₁₂ cuboctahedron]", "Pd": "6 Cl at 2.34 Å [PdCl₆ octahedron]", "Cl": "1 Pd at 2.34 Å and 4 Fr at 3.65 Å"}, "lowest_mixture_of_other_formulas": [{"formula": "Fr2PdCl5", "space_group": "P4/mmm", "share_of_atoms": 0.889, "formation_energy_eV_per_atom": -1.573, "structure_is_by_analogy": true}, {"formula": "Cl2", "space_group": "Cmce", "share_of_atoms": 0.111, "formation_energy_eV_per_atom": -0.207, "structure_is_from": "the Materials Project"}], "energy_above_that_mixture_meV_per_atom": -75}, "structure": {"cell": {"a": 10.297}, "sites": [["Fr", "8c", 0.25, 0.25, 0.25], ["Pd", "4a", 0, 0, 0], ["Cl", "24e", 0.2269, 0, 0]], "relaxed_in": "r²SCAN+rVV10", "before_relaxation": {"source": "a guess, made by putting other elements into another crystal's structure, with its cell estimated from like compounds, by learned potentials and a fit to DFT's volumes", "space_group": "Fm-3m", "cell": {"a": 10.455}, "sites": [["Fr", "8c", 0.25, 0.25, 0.25], ["Pd", "4a", 0, 0, 0], ["Cl", "24e", 0.2262, 0, 0]]}}, "notes_on_the_results": {"notes": ["The formation energy is relative to bcc Fr (a calculated form, as the solid has never been made), fcc Pd (ferromagnetic in r²SCAN+rVV10, unlike the real metal; the moments lower it by about 10 meV per atom) and Cl₂ molecules.", "The relaxed crystal is itself among the listed phases, one built by analogy with a form of Cs₂PdCl₆.", "No moments survive from a start with parallel spins.", "The band gap is indirect, from Γ to X. The least direct gap lies at X."]}, "run_times": {"relaxation_and_ground_state": ["The learned potential PET-MAD, first guess at the structure, which DFT may not use (9 atoms): 12 s on 4 vCPUs (AMD EPYC).", "r²SCAN+rVV10 single point, 3 runs (9 atoms): from 10 s (3×3×3 k-mesh) to 4.7 min (4×4×4 k-mesh, spin-polarised) on 4 vCPUs (Intel Xeon), summing to 5.0 min.", "r²SCAN+rVV10 relaxation (9 atoms, 4×4×4 k-mesh, 3 steps): 26 s on 4 vCPUs (Intel Xeon).", "r²SCAN+rVV10 single point with band energies, 2 runs (9 atoms, 4×4×4 k-mesh): 12 s (bands at 5 k-points) and 13 s (bands at 21 k-points) on 4 vCPUs (Intel Xeon).", "r²SCAN+rVV10+SOC single point with band energies (9 atoms, 3×3×3 k-mesh, bands at 7 k-points): 24 s on 16 vCPUs (Intel Xeon).", "Together these used 31 vCPU-minutes."]}}